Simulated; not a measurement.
{"formula": "Hf2CoAl3", "space_group": "P6_3/mmc", "property": "magnetic ground state among collinear orders", "method": {"name": "r²SCAN", "program": "dft", "known_error": "On metals of V to Ni other than oxides and halides in our tests, it told rightly whether a magnet has a net moment or is an antiferromagnet in 82 of 96, made strong magnets' net moments 14% too large on average, and gave moments to 13 of 22 that have no magnetic order. Its competing phases and elements may have used any of our builds. Put on one zero, their energies agreed within 0.13 meV per atom in nine of ten, but about one magnetic run in fifty ended in another state."}, "notes": ["The moments are spins alone, and a site's is that within a sphere whose radius is about 0.4 of its atom's shortest bond.", "The values with spin–orbit coupling rest on a further run, with no atom moved and the spins started along c. All the others leave it out.", "The polarisation is averaged over about 0.1 eV.", "Moments that are too large can reverse the polarisation's sign, as they do in iron.", "In our tests r²SCAN made most magnetic metals' net moments too large, a few by over half. A weak moment can be several times too large, and even a large one may not be real."], "caution": "Some of these results are doubtful; see the notes after them.", "structure": {"cell": {"a": 5.2, "c": 8.257}, "sites": [["Hf", "4f", "1/3", "2/3", 0.0607], ["Co", "2a", 0, 0, 0], ["Al", "6h", 0.8338, 0.6676, 0.25]], "relaxed_in": "r²SCAN", "starting_structure": "a calculated one from the Materials Project"}, "values": {"magnetic_order": "ferromagnetic", "kind_of_order_is_decided_in_this_method": true, "net_moment_μB_per_formula_unit": 1.71, "magnetisation_T": 0.21, "site_moments_μB": {"Hf": 0.19, "Co": 1.2}, "spin_polarisation_at_fermi_level_percent": 68, "with_spin_orbit": {"sizes_of_spin_moments_μB": {"Hf": 0.19, "Co": 1.21}, "net_spin_moment_μB_per_formula_unit": 1.73}, "without_it_on_the_same_k_points": {"sizes_of_spin_moments_μB": {"Hf": 0.19, "Co": 1.21}, "net_spin_moment_μB_per_formula_unit": 1.74}, "list_of_orders": [{"order": "parallel spins", "energy_meV_per_magnetic_atom": 0}, {"order": "spins opposed in half of the Co–Co pairs at 4.13 Å and none at 5.20 Å", "energy_meV_per_magnetic_atom": 34}, {"order": "spins opposed in half of the Co–Co pairs at 4.13 Å and 2/3 at 5.20 Å", "energy_meV_per_magnetic_atom": 50}, {"order": "spins opposed in all of the Co–Co pairs at 4.13 Å and 2/3 at 5.20 Å", "energy_meV_per_magnetic_atom": 51}]}, "ground_state": {"method": "r²SCAN", "program": "dft", "energy_above_hull_meV_per_atom": 0}, "notes_on_the_results": {"notes": ["By their coarse meshes of k-points, the list's energies can be several meV off.", "This is the lowest state found from seven collinear starts. The list's distances and energies, per Co, are from rougher runs with fewer k-points, on the structure relaxed from parallel spins. With the two compared states relaxed and with the full k-points, the best other state of short period (spins opposed in all of the pairs at 4.13 Å and 2/3 at 5.20 Å) lies 43 meV per Co higher. An order that turns over less often, as with two layers up and two down, or unevenly, as with one spin in four, lies closer to parallel spins, at +33 meV per Co with the full k-points, but isn't counted as the best other state. The list leaves out further states, from +53 up."]}}